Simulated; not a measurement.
{"property": "XPS core-level shifts at a defect", "host": "wurtzite ZnO", "formula": "ZnO", "space_group": "P6_3mc", "defect": "Al on a site of Zn next to N on a site of O", "symbol": "Al_Zn–N_O(0)", "charge": 0, "series": ["Core-level shifts of Al in wurtzite ZnO", "Core-level shifts of N in wurtzite ZnO", "Core-level shifts of the host's atoms around a guest on a site of Zn next to N on a site of O in wurtzite ZnO"], "method": "Every value is calculated by DFT, and not measured, in the plane-wave PAW program VASP 6.6.1. The cell has 140 sites, on a lattice from r²SCAN in our DFT code, with one mean-value k-point, a cutoff of 410 eV, a finer grid for the density than usual and the PAW files Al_GW, N, O and Zn. The start is the lowest state of this charge in an earlier search of many sites, shapes and spins, in r²SCAN and HSE06. Its relaxation is in the meta-GGA r²SCAN, as a closed shell. That state's bonds, charges and core levels are used to choose at most three atoms, within 5.5 Å of the defect. On that structure, r²SCAN, the screened hybrid HSE06 and the GGA PBEsol give each one's binding energy as the difference of two total energies (ΔSCF), without and with a whole core hole. Its electron leaves the cell, the valence electrons relax, and the atoms and the other core electrons are held. The hole has no spin, and there is no spin–orbit coupling. Such an energy holds a constant of the PAW file, so only its shift is given, from a reference in the same supercell. Our own code aligns each cell with the perfect one by its far atoms' core levels, and takes out the potential of a charged defect's images, as Kumagai and Oba's point charges (Phys. Rev. B 89, 195205) in the crystal's calculated static permittivity. Bader charges are from critic2, with the smooth valence density summed in the whole density's basins, so they can differ from all-electron ones. The warm-ups start from neutral atoms' density, which in a charged cell draws a harmless warning from VASP's mixer (BRMIX).", "definitions": "A positive shift is to a higher binding energy. It's that between two peaks of one sample, with one Fermi level, in the limit of few defects. A defect that moves the Fermi level also moves all the peaks together, which isn't counted. A charged defect's own potential is counted, with no screening by free carriers or by a nearby defect of the other sign. The initial-state part is from the Kohn–Sham core level in the ground state, and the screening part is the rest, which is negative where the electrons screen the hole better than at the reference. The final state is the one that an SCF with a closed shell reached, and there are no satellites, widths or intensities. Few atoms lie beside a dilute defect, so a shift doesn't show that its peak could be seen. A small v is a vacancy.", "lab_check": "This method missed its lab check, whose mark was a mean miss of 25%. On 36 shifts of a host's atom with one or two known bonds changed, r²SCAN's mean miss was 0.63 eV, or 56% of the measured shifts' mean size (59% in HSE06 and 52% in PBEsol). Of the 34 that were measured at 0.3 eV or more, it gave 33 the right sign and 1 almost no shift, but it gave the smaller shift of Si–H in silicon the wrong sign. All are lines of O, C, Si, Ge or As, so no metal's line was checked, and none was measured at a lone defect in a bulk crystal. They are of the same bond at a surface, at an interface or in a film, where its strain, screening and charge differ. Our shift was too large in 13 of the 14 where our defect was charged (mostly O–H), and too small in 15 of the 22 where it was neutral. On 6 shifts between two forms of a guest, mostly in heavily doped or implanted samples, r²SCAN's mean miss was 2.55 eV (89%), with every sign right. Most of that miss is from two shifts in SiO₂ between forms of opposite charge, which it made about 2.5 times too large.", "known_error": "In our tests in r²SCAN, a cell about twice as large moved 35 shifts at 16 charged defects by a mean 0.02 eV (1.5% of their mean size) and at most 0.08, and 12 shifts at 6 neutral ones by a mean 0.04 eV (6%) and at most 0.15, at a deep defect in silicon. A cutoff of 600 eV with harder PAW files for the light elements moved 20 shifts by a mean 0.01 eV (0.7%). Like atoms' core levels in the perfect cells differ by up to 0.04 eV, and mostly by under 0.01, so a shift of under 0.1 eV means little. Searching 61 defects again, with three times the random moves, found a lower state at 7 of their 183 stable charges (4%).", "notes": ["In our tests on a few gas molecules, the frozen core of this PAW file for Al put two Al 2p shifts a mean 0.15 eV (12%) off all-electron ΔSCF's in PySCF."], "lines": [{"line": "Al 2p", "atom": "Al1", "which": "the defect's own Al", "neighbours_in_r²SCAN": "1 N at 1.81 Å and 3 O at 1.81 Å", "Bader_charge_in_r²SCAN_e": 2.45, "against": "the line of Al_Zn(+1) in the same crystal", "shift_eV": {"r²SCAN": -1.15, "HSE06": -1.2, "PBEsol": -1.06}, "agreement_between_methods": "The three methods agree on the sign. They span 0.14 eV, or 12% of their mean size.", "parts_in_r²SCAN_eV": {"initial_state": -1.0, "screening": -0.15}, "alignment_and_images_included_in_r²SCAN_eV": -0.36, "reference_sites_in_r²SCAN": [{"neighbours": "4 O at 1.79 Å", "Bader_charge_e": 2.48}], "shift_in_r²SCAN_in_a_cell_of_280_sites_eV": -1.16}, {"line": "N 1s", "atom": "N2", "which": "the defect's own N", "neighbours_in_r²SCAN": "1 Al at 1.81 Å and 3 Zn at 1.94 to 1.95 Å", "Bader_charge_in_r²SCAN_e": -1.77, "against": "the line of N_O(-1) in the same crystal", "shift_eV": {"r²SCAN": 0.72, "HSE06": 0.79, "PBEsol": 0.63}, "agreement_between_methods": "The three methods agree on the sign. They span 0.16 eV, or 22% of their mean size.", "parts_in_r²SCAN_eV": {"initial_state": 0.45, "screening": 0.27}, "alignment_and_images_included_in_r²SCAN_eV": 0.4, "reference_sites_in_r²SCAN": [{"neighbours": "4 Zn at 1.91 Å", "Bader_charge_e": -1.48}], "shift_in_r²SCAN_in_a_cell_of_280_sites_eV": 0.72}, {"line": "O 1s", "atom": "O4", "which": "the O whose bonds the defect changes most, or one of several such, which is on or near a site of its own, 1.8 Å from the nearest part of the defect", "neighbours_in_r²SCAN": "1 Al at 1.81 Å and 3 Zn at 2.01 to 2.05 Å", "Bader_charge_in_r²SCAN_e": -1.43, "against": "the line of O in the perfect crystal", "shift_eV": {"r²SCAN": 0.52, "HSE06": 0.55, "PBEsol": 0.46}, "agreement_between_methods": "The three methods agree on the sign. They span 0.09 eV, or 18% of their mean size.", "parts_in_r²SCAN_eV": {"initial_state": 0.31, "screening": 0.21}, "alignment_and_images_included_in_r²SCAN_eV": 0.04, "reference_sites_in_r²SCAN": [{"neighbours": "4 Zn at 1.97 to 1.98 Å", "Bader_charge_e": -1.27}], "shift_in_r²SCAN_in_a_cell_of_280_sites_eV": 0.52}], "structure_in_r²SCAN": {"shape": "One Al lies on a 4-fold site of Zn, with 1 N at 1.81 Å and 3 O at 1.81 Å. One N lies on a 4-fold site of O, with 1 Al at 1.81 Å and 3 Zn at 1.94 to 1.95 Å. Those two atoms are 1.81 Å apart.", "largest_force_eV_per_Å": 0.02, "triplet_above_the_closed_shell_at_this_structure_and_k_point_eV": 1.97, "nearest_and_most_shifted_atoms": {"columns": "atom, x, y and z (Å from the defect's middle), Bader charge (e), and initial-state shift (eV; Al 2p, N 1s, O 1s and Zn 2p) from its own site in the perfect crystal, or for one of the defect's own atoms from its reference", "rows": ["Al1 -0.742 0.428 0.285 +2.45 -1.00", "N2 0.742 -0.428 -0.284 -1.77 +0.45", "O3 -2.256 -0.393 -0.279 -1.43 +0.30", "O4 -0.788 2.151 -0.277 -1.43 +0.31", "O5 -0.789 0.455 2.098 -1.43 +0.27", "Zn6 0.854 -2.287 0.264 +1.21 -0.18", "Zn7 2.411 0.402 0.262 +1.21 -0.17", "Zn8 0.861 -0.494 -2.227 +1.21 -0.17", "Zn9 0.869 -0.500 2.821 +1.28 +0.13", "Zn10 -0.754 2.274 -2.322 +1.27 +0.18", "Zn11 -2.346 -0.484 -2.323 +1.27 +0.17", "Zn12 -2.384 -0.497 2.877 +1.27 +0.19", "Zn13 0.872 3.197 0.276 +1.27 +0.20", "Zn14 -0.764 2.314 2.877 +1.27 +0.20", "Zn15 -2.334 -2.355 0.275 +1.27 +0.20", "O16 -0.757 0.437 -2.984 -1.28 -0.13", "Zn17 -2.392 3.231 0.287 +1.27 +0.20", "Zn18 -3.997 0.452 0.284 +1.27 +0.20"]}, "references": {"Al_Zn(+1)": "One Al lies on a 4-fold site of Zn, with 4 O at 1.79 Å.", "N_O(-1)": "One N lies on a 4-fold site of O, with 4 Zn at 1.91 Å."}, "primitive_cell_Å": ["3.2354 0.0000 0.0000", "-1.6177 2.8020 0.0000", "0.0000 0.0000 5.2115"], "supercell_matrix": [[2, 4, -1], [1, -3, -1], [-4, -3, -1]], "nearest_image_Å": 12.4}, "run_times": ["r²SCAN relaxation in VASP, with core levels and a triplet's single point, 3 runs (140 atoms): 582 to 945 s each on 16 vCPUs (AMD EPYC, Intel Xeon).", "r²SCAN relaxation of the perfect cell in VASP, with core levels (140 atoms): 606 s on 16 vCPUs (AMD EPYC).", "r²SCAN single point in VASP, and its Bader charges in critic2, 4 runs (140 atoms): 384 to 525 s each on 16 vCPUs (AMD EPYC).", "r²SCAN single points without a core hole and with each, in VASP, from a semilocal warm-up, 4 runs (140 atoms): 648 to 1,683 s each on 16 vCPUs (AMD EPYC).", "HSE06 single point without a core hole, in VASP, from a semilocal warm-up, 4 runs (140 atoms): 999 to 1,463 s each on 16 vCPUs (AMD EPYC, Intel Xeon).", "HSE06 single point with a core hole, in VASP, from a semilocal warm-up, 6 runs (140 atoms): 931 to 1,996 s each on 16 vCPUs (AMD EPYC, Intel Xeon).", "PBEsol single points without a core hole and with each, in VASP, from a semilocal warm-up, 4 runs (140 atoms): 407 to 824 s each on 16 vCPUs (AMD EPYC).", "PBEsol single point without a core hole, in VASP, from a semilocal warm-up (140 atoms): 241 s on 16 vCPUs (AMD EPYC).", "r²SCAN relaxation in VASP, with core levels and a triplet's single point, 3 runs (280 atoms): 1,479 to 2,132 s each on 32 vCPUs (AMD EPYC, Intel Xeon).", "r²SCAN relaxation of the perfect cell in VASP, with core levels (280 atoms): 1,382 s on 32 vCPUs (AMD EPYC).", "r²SCAN single points without a core hole and with each, in VASP, from a semilocal warm-up, 4 runs (280 atoms): 1,075 to 3,084 s each on 32 vCPUs (AMD EPYC, Intel Xeon)."]}